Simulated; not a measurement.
{"series": "Ions by the loss of allyl from Ru(allyl)Cl(CO)ₙ, in the gas", "what_changes": "the number of CO ligands, n", "about": "These values are gathered from the members' own records, and the series may have further members that aren't given here. A pair of members is compared in the methods that have both. The methods disagree on it if two put it in opposite orders, each by more than any stated margin, and it's otherwise too close to tell if one is within that margin. Signs are counted likewise. A percentage is null where the mean size is within the margin. Agreement between methods doesn't show that they're right.", "quantities": [{"quantity": "the threshold at 0 K of dissociative attachment, with the electron on what is lost, in eV", "methods_and_checks": ["A threshold is the least energy that an electron has to bring for the parts at rest, with no barrier or resonance calculated, and a negative one means that the step gives out energy. Single points in PySCF, in a triple-zeta basis with diffuse functions (quadruple zeta for CCSD(T)), on ωB97X-D3(BJ) structures, with a shared spin–orbit shift and, unless the value is vertical, zero-point energy. A member may never have been made. Each ion has the lowest form that any start reached. Other isomers weren't searched for, and may lie lower. Thresholds of attachment aren't checked against measurements."], "members": [{"member": "e⁻ + Ru(allyl)Cl(CO) → RuCl(CO) + allyl⁻", "note": "CCSD(T) is unsure, since its triples move it by 0.61 eV for this value. The doublet of RuCl(CO) lies too close to its quartet to be sure of its spin.", "ωB97M-V": 2.68, "PBE0-D3(BJ)": 2.79, "r²SCAN-D4": 3.0, "B2GP-PLYP-D3(BJ)": 3.21, "CCSD(T)": 3.02}, {"member": "e⁻ + Ru(allyl)Cl(CO)2 → RuCl(CO)2 + allyl⁻", "ωB97M-V": 1.78, "PBE0-D3(BJ)": 1.74, "r²SCAN-D4": 1.78, "B2GP-PLYP-D3(BJ)": 2.05}, {"member": "e⁻ + Ru(allyl)Cl(CO)3 → RuCl(CO)3 + allyl⁻", "ωB97M-V": 2.07, "PBE0-D3(BJ)": 2.08, "r²SCAN-D4": 2.12, "B2GP-PLYP-D3(BJ)": 2.43}], "agreement": {"margin": 0.05, "all methods": {"on_each_member's_sign": {"agree": 3, "disagree": 0}, "on_each_pair's_order": {"agree": 3, "disagree": 0}}, "PBE0-D3(BJ) against ωB97M-V": {"on_each_member's_sign": {"agree": 3, "disagree": 0}, "on_each_pair's_order": {"agree": 3, "disagree": 0}, "mean_difference": 0.0267, "mean_absolute_difference_as_percent_of_the_mean_size": 2.5, "mean_absolute_difference_in_changes_between_members_as_percent_of_their_mean_size": 16.7}, "r²SCAN-D4 against ωB97M-V": {"on_each_member's_sign": {"agree": 3, "disagree": 0}, "on_each_pair's_order": {"agree": 3, "disagree": 0}, "mean_difference": 0.123, "mean_absolute_difference_as_percent_of_the_mean_size": 5.7, "mean_absolute_difference_in_changes_between_members_as_percent_of_their_mean_size": 35.6}, "B2GP-PLYP-D3(BJ) against ωB97M-V": {"on_each_member's_sign": {"agree": 3, "disagree": 0}, "on_each_pair's_order": {"agree": 3, "disagree": 0}, "mean_difference": 0.387, "mean_absolute_difference_as_percent_of_the_mean_size": 17.8, "mean_absolute_difference_in_changes_between_members_as_percent_of_their_mean_size": 28.9}}}, {"quantity": "the threshold at 0 K of dissociative ionisation, in eV", "methods_and_checks": ["A threshold is the least energy that an electron has to bring for the parts at rest, with no barrier or resonance calculated, and a negative one means that the step gives out energy. Single points in PySCF, in a triple-zeta basis with diffuse functions (quadruple zeta for CCSD(T)), on ωB97X-D3(BJ) structures, with a shared spin–orbit shift and, unless the value is vertical, zero-point energy. A member may never have been made. Each ion has the lowest form that any start reached. Other isomers weren't searched for, and may lie lower. The check that follows covers only the members that are marked as within it. On 16 measured thresholds of dissociative ionisation (of halomethanes, three hydrides and three carbonyls), ωB97M-V is off by a mean of 0.25 eV (2.1%), which passes the limit of 3% that was set beforehand, as do its trends."], "members": [{"member": "e⁻ + Ru(allyl)Cl(CO) → RuCl(CO)⁺ + allyl + 2 e⁻", "note": "ωB97M-V is 0.51 eV from CCSD(T) for this value, so the main value is unsure. CCSD(T) is unsure, since its triples move it by 0.62 eV for this value.", "ωB97M-V": 11.61, "PBE0-D3(BJ)": 11.74, "r²SCAN-D4": 11.84, "B2GP-PLYP-D3(BJ)": 12.29, "CCSD(T)": 12.12}, {"member": "e⁻ + Ru(allyl)Cl(CO)3 → RuCl(CO)3⁺ + allyl + 2 e⁻", "ωB97M-V": 10.62, "PBE0-D3(BJ)": 10.51, "r²SCAN-D4": 10.41, "B2GP-PLYP-D3(BJ)": 10.94}], "agreement": {"margin": 0.05, "all methods": {"on_each_member's_sign": {"agree": 2, "disagree": 0}, "on_each_pair's_order": {"agree": 1, "disagree": 0}}, "PBE0-D3(BJ) against ωB97M-V": {"on_each_member's_sign": {"agree": 2, "disagree": 0}, "on_each_pair's_order": {"agree": 1, "disagree": 0}, "mean_difference": 0.01, "mean_absolute_difference_as_percent_of_the_mean_size": 1.1, "mean_absolute_difference_in_changes_between_members_as_percent_of_their_mean_size": 24.2}, "r²SCAN-D4 against ωB97M-V": {"on_each_member's_sign": {"agree": 2, "disagree": 0}, "on_each_pair's_order": {"agree": 1, "disagree": 0}, "mean_difference": 0.01, "mean_absolute_difference_as_percent_of_the_mean_size": 2.0, "mean_absolute_difference_in_changes_between_members_as_percent_of_their_mean_size": 44.4}, "B2GP-PLYP-D3(BJ) against ωB97M-V": {"on_each_member's_sign": {"agree": 2, "disagree": 0}, "on_each_pair's_order": {"agree": 1, "disagree": 0}, "mean_difference": 0.5, "mean_absolute_difference_as_percent_of_the_mean_size": 4.5, "mean_absolute_difference_in_changes_between_members_as_percent_of_their_mean_size": 36.4}}}, {"quantity": "the threshold at 0 K of dissociative attachment, with the electron on what remains, in eV", "methods_and_checks": ["A threshold is the least energy that an electron has to bring for the parts at rest, with no barrier or resonance calculated, and a negative one means that the step gives out energy. Single points in PySCF, in a triple-zeta basis with diffuse functions (quadruple zeta for CCSD(T)), on ωB97X-D3(BJ) structures, with a shared spin–orbit shift and, unless the value is vertical, zero-point energy. A member may never have been made. Each ion has the lowest form that any start reached. Other isomers weren't searched for, and may lie lower. Thresholds of attachment aren't checked against measurements."], "members": [{"member": "e⁻ + Ru(allyl)Cl(CO) → RuCl(CO)⁻ + allyl", "ωB97M-V": 0.74, "PBE0-D3(BJ)": 0.74, "r²SCAN-D4": 0.75, "B2GP-PLYP-D3(BJ)": 0.98, "CCSD(T)": 0.97}, {"member": "e⁻ + Ru(allyl)Cl(CO)3 → RuCl(CO)3⁻ + allyl", "ωB97M-V": 0.0, "PBE0-D3(BJ)": -0.3, "r²SCAN-D4": -0.52, "B2GP-PLYP-D3(BJ)": -0.34}], "agreement": {"margin": 0.05, "all methods": {"on_each_member's_sign": {"agree": 1, "disagree": 0, "too_close_to_tell": 1}, "on_each_pair's_order": {"agree": 1, "disagree": 0}}, "PBE0-D3(BJ) against ωB97M-V": {"on_each_member's_sign": {"agree": 1, "disagree": 0, "too_close_to_tell": 1}, "on_each_pair's_order": {"agree": 1, "disagree": 0}, "mean_difference": -0.15, "mean_absolute_difference_as_percent_of_the_mean_size": 40.5, "mean_absolute_difference_in_changes_between_members_as_percent_of_their_mean_size": 40.5}, "r²SCAN-D4 against ωB97M-V": {"on_each_member's_sign": {"agree": 1, "disagree": 0, "too_close_to_tell": 1}, "on_each_pair's_order": {"agree": 1, "disagree": 0}, "mean_difference": -0.255, "mean_absolute_difference_as_percent_of_the_mean_size": 71.6, "mean_absolute_difference_in_changes_between_members_as_percent_of_their_mean_size": 71.6}, "B2GP-PLYP-D3(BJ) against ωB97M-V": {"on_each_member's_sign": {"agree": 1, "disagree": 0, "too_close_to_tell": 1}, "on_each_pair's_order": {"agree": 1, "disagree": 0}, "mean_difference": -0.05, "mean_absolute_difference_as_percent_of_the_mean_size": 78.4, "mean_absolute_difference_in_changes_between_members_as_percent_of_their_mean_size": 78.4}}}]}